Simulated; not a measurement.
{"formula": "K3SmAs2S8", "space_group": "C2/c", "property": "large polarons", "method": {"name": "r²SCAN+rVV10, by Fröhlich's model and Feynman's solution of it, from the band masses, the Born charges and the vibrations at Γ, with the response to a field in r²SCAN", "program": "our DFT code", "known_error": "In our tests on six simple semiconductors and halides, the electrons' coupling lay within 20% of the value that follows from measurements in five (listed by Devreese, arXiv:cond-mat/0004497) and was half of it in CuCl (whose measured phonon we took from memory), and holes, edges of d or f bands and compounds of Pb, Bi or Po weren't tested; none of those tests used our PAW files with 4f in the core."}, "notes": ["Spin–orbit coupling is left out. Where an edge is made of the levels of As, other than s levels, it can change that carrier's mass severalfold, and the other values change with the mass.", "With 4f held in the core, the band edges are those of the other electrons, and the real crystal may have a 4f level between them.", "Masses are in electron masses, at the polar phonons' energy from each band edge, and α is the Fröhlich coupling. The model leaves out short-range forces, which can trap a carrier whatever its α.", "Here k is in the reciprocal vectors of the cell that is given.", "The remaining notes are on the crystal's structure and ground state.", "Sm is calculated as trivalent, with its 4f electrons held in the core, so their moment and levels are left out. Its PAW file is pslibrary's, regenerated with an added f projector that was set by agreement with VASP.", "Sm's empty 4f level may really lie below the conduction band, and narrow the gap.", "The gap in r²SCAN+rVV10 is typically 20 to 30% too narrow, by our tests."], "caution": "Some of these results are doubtful; see the notes after them.", "values": {"electron_frohlich_coupling": null, "electron_polaron_binding_meV": null, "electron_polaron_mass_m_e": null, "hole_frohlich_coupling": null, "hole_polaron_binding_meV": null, "hole_polaron_mass_m_e": null, "mean_longitudinal_polar_phonon_meV": null}, "structure": {"cell": {"a": 10.365, "b": 18.595, "c": 8.753, "beta": 116.46}, "sites": [["K", "4a", 0, 0, 0], ["K", "4e", 0, 0.2362, 0.25], ["K", "4e", 0, 0.4957, 0.25], ["Sm", "4e", 0, 0.7435, 0.25], ["As", "8f", 0.219, 0.3785, 0.1047], ["S", "8f", 0.0118, 0.3576, 0.5161], ["S", "8f", 0.1833, 0.1755, 0.6488], ["S", "8f", 0.2005, 0.1714, 0.0618], ["S", "8f", 0.2456, 0.0085, 0.872]], "relaxed_in": "r²SCAN+rVV10", "starting_structure": "a measured one from the Crystallography Open Database"}, "ground_state": {"method": "r²SCAN+rVV10", "program": "our DFT code", "energy_above_hull_meV_per_atom": 0, "magnetic_order_without_4f_moments": "none"}, "notes_on_the_results": {"notes": ["A polar vibration is so soft that the coupling depends on small errors in the forces. The lowest polar one lies at 23 cm⁻¹, and its kinetic energy is 99% K. Adding (2.5 meV)² to the square of each vibration's energy changes the coupling by more than our limit of 8%.", "ε∞ is 4.05 and ε₀ is 9.29, and 1/ε∞ − 1/ε₀, as a mean over directions, is 0.138. The longitudinal polar modes that screen most lie between 5 and 53 meV. One mean stands for them only roughly. Of all this, only ε∞ counts as a value.", "Electrons, at Γ: the conductivity mass is 0.85, and α uses ⟨√m⟩² = 0.85. Summed over the polar modes, α is 3.72, and with a mean phonon of 18 meV the length √(ħ/2mω) is 15.6 Å. The polaron is bound by 72.4 meV, and its mass is 2.0. None of these numbers for the electrons counts as a value, since they rest on that soft vibration.", "Holes, at the zone-boundary point k = (0, 1, 0): the conductivity mass is 1.1, and α uses ⟨√m⟩² = 1.3. Summed over the polar modes, α is 4.51, and with a mean phonon of 18 meV the length √(ħ/2mω) is 12.8 Å. The polaron is bound by 89.1 meV, and its mass is 4.8. With the band's anisotropy, the coupling is taken to add to the polaron's mass as α = 5.15 would in a round band. By direction and band, the masses run from about 0.79 to 3.8 or more, so one mass stands for them only roughly. None of these numbers for the holes counts as a value, since they rest on that soft vibration."]}, "run_times": {"this_property": ["Our DFT code, r²SCAN+rVV10 finite-difference Γ-point phonons with their ground state (28 atoms, 3×3×3 k-mesh): 1.7 h on 16 vCPUs (Intel Xeon).", "Our DFT code, r²SCAN DFPT permittivity and Born charges with their ground state (28 atoms, 3×3×3 k-mesh, 4×4×4 k-mesh for the field's response in a reduced basis): 4.9 min on 16 vCPUs (AMD EPYC).", "Our DFT code, r²SCAN+rVV10 single point with band energies, 2 runs (28 atoms, 16 k-points, bands at 105 k-points): 48 to 50 s each on 16 vCPUs (Intel Xeon).", "Together these used 28 vCPU-hours."]}}